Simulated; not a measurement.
{"formula": "C2H12N6O8S2Zn", "space_group": "I-42d", "property": "piezoelectric response", "method": {"name": "r²SCAN+rVV10, from the Berry phases and stresses of strained cells, the Born charges and the vibrations at Γ, at 0 K, with the response to a field in r²SCAN", "program": "dft", "known_error": "In our tests of r²SCAN on three crystals like wurtzite, d₃₃ was 2 to 20% from the measured one, and a soft crystal's coefficients, or those whose electrons' and atoms' parts largely cancel, can be much further off."}, "notes": ["The remaining notes are on the crystal's structure and ground state.", "The gap in r²SCAN+rVV10 is typically 20 to 30% too narrow, by our tests."], "values": {"largest_longitudinal_e_C_per_m2": null, "largest_longitudinal_d_pC_per_N": null, "largest_shear_d_pC_per_N": null, "size_of_hydrostatic_d_pC_per_N": null, "largest_longitudinal_g_mV_m_per_N": null, "largest_thickness_coupling_k2_percent": null, "largest_shear_thickness_coupling_k2_percent": null, "largest_clamped_film_e31f_C_per_m2": null, "largest_harvesting_figure_GPa": null, "e_C_per_m2": null, "d_pC_per_N": null}, "structure": {"cell": {"a": 9.433, "c": 14.039}, "sites": [["Zn", "4a", 0, 0, 0], ["C", "8d", 0.4871, 0.25, 0.125], ["O", "16e", 0.076, 0.6671, 0.1883], ["O", "16e", 0.1101, 0.1525, 0.1808], ["N", "8d", 0.628, 0.25, 0.125], ["N", "16e", 0.0829, 0.1781, 0.6916], ["H", "16e", 0.0285, 0.1356, 0.7467], ["H", "16e", 0.1897, 0.1802, 0.6937], ["H", "16e", 0.1821, 0.696, 0.5748], ["S", "8d", 0.0226, 0.25, 0.125]], "relaxed_in": "r²SCAN+rVV10", "starting_structure": "a calculated one from the Materials Project"}, "ground_state": {"method": "r²SCAN+rVV10", "program": "dft", "energy_above_hull_meV_per_atom": 42, "magnetic_order": "none"}, "notes_on_the_results": {"notes": ["No reliable coefficients were found. A vibration at Γ is imaginary, at 69i cm⁻¹, so in r²SCAN+rVV10 the crystal would distort, unless zero-point motion or heat holds it. The response to a strain is given only at a minimum. That vibration's kinetic energy is 46% O, 30% N and 18% H. Moving the atoms along the vibration at 69i cm⁻¹ would lower the space group to I-4."]}, "run_times": {"this_property": ["r²SCAN+rVV10 finite-difference Γ-point phonons with their ground state (62 atoms, 16 k-points): 11 min on 16 vCPUs (Intel Xeon).", "r²SCAN DFPT permittivity and Born charges with their ground state (62 atoms, 16 k-points, further k-points of its own for the field's response): 35 s on 16 vCPUs (Intel Xeon).", "Together these used 3.0 vCPU-hours."]}}